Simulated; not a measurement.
{"formula": "CsCuCl2F", "space_group": "Fmmm", "property": "relaxed structure and formation energy", "method": {"name": "r²SCAN+rVV10", "program": "dft"}, "notes": ["A learned potential took the relaxation's first steps, and DFT finished it. No distortion of lower symmetry was looked for, except any that an order of spins or orbitals brings, so the crystal may be unstable against one.", "The hull is built from a list of measured and predicted phases of these elements, in the same method. Most of those were relaxed by a learned potential and then loosely by DFT, which in a few left the potential's cell as it was.", "In our tests the cohesive energies of 22 transition metals missed by 0.4 eV per atom on average, and a compound carries its elements' errors in proportion.", "A label such as Cu1 counts that element's sites, in the structure's order.", "The formation energy is relative to bcc Cs, fcc Cu, Cl₂ molecules and F₂ molecules.", "Our list of phases has no other structure of this formula, so none was compared.", "Its gap is called direct or indirect in the zone of the magnetic cell, which is twice as large as the crystal's primitive cell and folds its bands.", "Without a U, the gap in r²SCAN+rVV10 of a compound with moments on an open d shell can be several times too narrow.", "r²SCAN+rVV10 can choose the wrong magnetic order, or give one to a crystal that really has none."], "values": {"formation_energy_eV_per_atom": -1.735, "energy_above_hull_meV_per_atom": 51, "cohesive_energy_eV_per_atom": 3.42, "band_gap_eV": 0.75, "gap_is_direct": true, "least_direct_gap_eV": 0.75, "density_g_per_cm3": 4.09, "volume_Å3_per_atom": 23.24, "magnetic_order": "antiferromagnetic", "kind_of_order_is_decided_in_this_method": true, "net_moment_μB_per_formula_unit": 0.0, "dimensions_of_bonding": 3, "is_polar": false, "nearest_neighbours_Å": {"Cu–F": 1.83, "Cu–Cl": 2.21, "Cs–Cl": 3.44}, "neighbours": {"Cs": "8 Cl (4 at 3.44 and 4 at 3.51 Å) and 4 F at 3.48 Å [distorted CsCl₈F₄ cuboctahedron]", "Cu1": "4 Cl (2 at 2.21 and 2 at 2.32 Å) [CuCl₄ square]", "Cu2": "2 F at 1.83 Å (180° apart) and 4 Cl (2 at 2.38 and 2 at 2.74 Å) [CuF₂Cl₄ octahedron, uneven bonds]", "Cl1": "2 Cu at 2.32 and 2.38 Å (180° apart) and 4 Cs at 3.51 Å", "Cl2": "2 Cu at 2.21 and 2.74 Å (180° apart) and 4 Cs at 3.44 Å", "F": "1 Cu at 1.83 Å and 4 Cs at 3.48 Å"}, "lowest_mixture_of_other_formulas": [{"formula": "CsCuCl3", "space_group": "P6_122", "share_of_atoms": 0.667, "formation_energy_eV_per_atom": -1.479, "structure_is_from": "the Materials Project"}, {"formula": "CsCuF3", "space_group": "I4/mcm", "share_of_atoms": 0.333, "formation_energy_eV_per_atom": -2.399, "structure_is_by_analogy": true}], "energy_above_that_mixture_meV_per_atom": 51}, "structure": {"cell": {"a": 9.414, "b": 9.903, "c": 9.973}, "sites": [["Cs", "8f", 0.25, 0.25, 0.25], ["Cu", "4a", 0, 0, 0], ["Cu", "4b", 0, 0, 0.5], ["Cl", "8g", 0.2467, 0, 0], ["Cl", "8h", 0, 0.2228, 0], ["F", "8i", 0, 0, 0.3167]], "relaxed_in": "r²SCAN+rVV10", "before_relaxation": {"source": "a calculated one, made by putting other elements into a structure from the Materials Project or the Crystallography Open Database and relaxing it with the learned potential PET-OMat", "space_group": "I4/mmm", "cell": {"a": 6.898, "c": 10.647}, "sites": [["Cs", "4d", 0, 0.5, 0.25], ["Cu", "2a", 0, 0, 0], ["Cu", "2b", 0, 0, 0.5], ["Cl", "8h", 0.2316, 0.2316, 0], ["F", "4e", 0, 0, 0.3271]]}}, "notes_on_the_results": {"notes": ["The crystal's relaxation began in space group I4/mmm with 10 atoms in the primitive cell, and didn't keep that symmetry.", "Through its 4 Cl, Cu1 shares corners with 4 Cu (Cu–Cl–Cu 180°). Through its 4 Cl and 2 F, Cu2 shares corners with 4 Cu (Cu–Cl–Cu 180°). That count leaves out Cs."], "on_the_method": {"known_error": "On compounds with a large volume per atom in our tests, it missed measured formation enthalpies by 0.06 eV per atom and volumes by 1.7% on average. Its competing phases and elements may have used any of our builds. Put on one zero, their energies agreed within 0.13 meV per atom in nine of ten, but about one magnetic run in fifty ended in another state."}}, "run_times": {"relaxation_and_ground_state": ["r²SCAN+rVV10 single point (10 atoms, 75 k-points, spin-polarised): 81 s on 4 vCPUs (Intel Xeon).", "r²SCAN+rVV10 relaxation, 3 runs (spin-polarised): from 23 s (10 atoms, 200 k-points, 6 steps) to 30 s (20 atoms, 36 k-points, 5 steps) on 16 vCPUs (Intel Xeon), summing to 81 s.", "r²SCAN+rVV10 single point, 8 runs (light settings): from 8 s (10 atoms, 75 k-points, spin-polarised) to 14 s (10 atoms, 108 k-points, spin-polarised) on 4 vCPUs, summing to 80 s.", "r²SCAN+rVV10 single point, 8 runs (spin-polarised): from 8 s (20 atoms, 64 k-points, light settings) to 19 s (20 atoms, 216 k-points) on 16 vCPUs, summing to 1.9 min.", "r²SCAN+rVV10 single point with band energies, 2 runs (20 atoms, 216 k-points, spin-polarised): 46 s (bands at 4 k-points) and 63 s (bands at 56 k-points) on 16 vCPUs (Intel Xeon).", "Together these used 91 vCPU-minutes."]}}